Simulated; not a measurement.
{"series": "Rh(CH2CHCHCH2)(Cp)* → Rh(CH2CHCHCH2)* + (Cp)* (Cp is cyclopentadienyl, C5H5) on Rh(211)", "what_changes": "the layer that covers the face", "about": "These values are gathered from the members' own records, and the series may have further members that aren't given here. A pair of members is compared in the methods that have both. The methods disagree on it if two put it in opposite orders, each by more than any stated margin, and it's otherwise too close to tell if one is within that margin. Signs are counted likewise. A percentage is null where the mean size is within the margin. Agreement between methods doesn't show that they're right.", "quantities": [{"quantity": "the top above the free molecule, in eV", "methods_and_checks": ["Plane-wave PAW DFT. rev-vdW-DF2 made the structures and vibrations, from starts that learned potentials proposed, and r²SCAN+rVV10, optB88-vdW and RPBE are single points on those structures. optB88-vdW is close kin to rev-vdW-DF2, so their agreement shows little. RPBE has no dispersion, so it binds large fragments too weakly, to the slab and to each other. A star marks what is adsorbed. Energies are electronic, with no zero-point energy unless they say so. PET-MAD ran with D3 dispersion. A covered cell keeps its whole layer, and no barrier to getting through that is counted. Against 15 barriers of small molecules on Ru, Rh, Ir and NiAl, derived from measurements (three are those of functionals that match molecular beams, one of them RPBE), the mean absolute error was 0.41 eV (46% of the mean size) in rev-vdW-DF2, 0.50 (55%) in r²SCAN+rVV10, 0.35 (39%) in optB88-vdW and 0.16 (18%) in RPBE. On average rev-vdW-DF2 put the 7 from the gas 0.56 eV (77%) too low, the 5 splittings on the surface 0.29 eV (31%) too low and the 3 recombinations 0.28 eV (22%) too high. In rev-vdW-DF2, 29 differences between them of over 0.2 eV (0.87 on average) were 58% off, and 86% had the right sign. So rev-vdW-DF2 missed our pass mark (0.2 eV and 25%, with differences under 50% off and 85% right in sign). RPBE met it. Trends between faces are barely tested. No measured case had a halogen, a precursor or a large ligand, or was on Mo or a silicide. That check is of clean faces. Among spectators only two values were checked, water's binding among O on Ru and CO's barrier to burning among O on Rh (with 0.44 of a layer, against the measured 0.5), and the mean absolute error was 0.18 eV (20% of the mean size) in rev-vdW-DF2, 0.33 (37%) in r²SCAN+rVV10, 0.18 (21%) in optB88-vdW and 0.27 (30%) in RPBE. These are too few for a pass."], "members": [{"member": "(Cp)*, 3 in the cell, or 1.7 a nm² (Cp is cyclopentadienyl, C5H5)", "note": "Its own record lists doubts. ", "rev-vdW-DF2": -2.54, "r²SCAN+rVV10": -3.13, "optB88-vdW": -2.54, "RPBE": 0.65}, {"member": "CO*, 13 in the cell, or 7.3 a nm²", "rev-vdW-DF2": -1.34, "r²SCAN+rVV10": -1.75, "optB88-vdW": -1.46, "RPBE": 2.02}, {"member": "NH*, 14 in the cell, or 7.9 a nm²", "rev-vdW-DF2": -0.48, "r²SCAN+rVV10": -1.09, "optB88-vdW": -0.61, "RPBE": 2.41}, {"member": "O*, 14 in the cell, or 7.9 a nm²", "note": "The saddle's mode hardly changes the reacting Rh–C distance, so it's mainly another motion, such as a turn, a slide or an approach to the slab. Its own record lists doubts. ", "rev-vdW-DF2": -1.44, "r²SCAN+rVV10": -1.81, "optB88-vdW": -1.61, "RPBE": 1.13}, {"member": "H*, 20 in the cell, or 11.2 a nm²", "rev-vdW-DF2": -2.52, "r²SCAN+rVV10": -3.18, "optB88-vdW": -2.38, "RPBE": 0.22}], "agreement": {"margin": 0.05, "all methods but RPBE": {"on_each_member's_sign": {"agree": 5, "disagree": 0}, "on_each_pair's_order": {"agree": 9, "disagree": 0, "too_close_to_tell": 1}}, "all methods": {"on_each_member's_sign": {"agree": 0, "disagree": 5}, "on_each_pair's_order": {"agree": 9, "disagree": 1}}, "r²SCAN+rVV10 against rev-vdW-DF2": {"on_each_member's_sign": {"agree": 5, "disagree": 0}, "on_each_pair's_order": {"agree": 9, "disagree": 0, "too_close_to_tell": 1}, "mean_difference": -0.528, "mean_absolute_difference_as_percent_of_the_mean_size": 31.7, "mean_absolute_difference_in_changes_between_members_as_percent_of_their_mean_size": 14.7}, "optB88-vdW against rev-vdW-DF2": {"on_each_member's_sign": {"agree": 5, "disagree": 0}, "on_each_pair's_order": {"agree": 9, "disagree": 0, "too_close_to_tell": 1}, "mean_difference": -0.056, "mean_absolute_difference_as_percent_of_the_mean_size": 6.7, "mean_absolute_difference_in_changes_between_members_as_percent_of_their_mean_size": 14.2}, "RPBE against rev-vdW-DF2": {"on_each_member's_sign": {"agree": 0, "disagree": 5}, "on_each_pair's_order": {"agree": 9, "disagree": 0, "too_close_to_tell": 1}, "mean_difference": 2.95, "mean_absolute_difference_as_percent_of_the_mean_size": 177.3, "mean_absolute_difference_in_changes_between_members_as_percent_of_their_mean_size": 38.3}}}]}